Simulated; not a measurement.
{"formula": "MgCoRhSn", "space_group": "F-43m", "property": "Bader charges", "method": {"name": "r²SCAN, with Bader's analysis of the density", "program": "our DFT code", "known_error": "In our tests on over 100 crystals, our DFT code's and VASP's mean charges of an element differed by 0.01 e in the median, and by about 0.3 e at most, in perchlorates, where our DFT code's match a calculation with all the electrons."}, "notes": ["A Bader charge is not an oxidation state: in a salt it's usually smaller, and in an alloy it also counts how the atoms share the space.", "Our own script averages the atoms' charges, and gives any maximum of the density on a bond between two like atoms of a non-metal or metalloid to those atoms.", "Electrons between the atoms, as in an electride, count as an atom's unless the density has a maximum there.", "The values leave out spin–orbit coupling.", "The remaining notes are on the crystal's structure and ground state.", "r²SCAN puts the magnetic metals Cr, Fe and Co too low in energy beside many of their compounds, so one that has been made can seem unstable, most of all where that element is among its competing phases.", "r²SCAN can give a metal moments that are too large, or that the real one lacks, and can choose the wrong order."], "caution": "The crystal's structure or ground state is in some doubt; see the notes after the results.", "structure": {"cell": {"a": 6.231}, "sites": [["Mg", "4a", 0, 0, 0], ["Co", "4c", 0.25, 0.25, 0.25], ["Rh", "4d", 0.75, 0.75, 0.75], ["Sn", "4b", 0.5, 0.5, 0.5]], "relaxed_in": "r²SCAN", "starting_structure": "a calculated one from the Open Quantum Materials Database"}, "values": {"mean_charges_e": {"Mg": 1.61, "Co": -0.38, "Rh": -1.38, "Sn": 0.16}, "mean_basin_volumes_Å3": {"Mg": 5.2, "Co": 15.3, "Rh": 21.6, "Sn": 18.4}}, "ground_state": {"method": "r²SCAN", "program": "our DFT code", "energy_above_hull_meV_per_atom": 60, "magnetic_order": "antiferromagnetic"}, "notes_on_the_results": {"notes": ["The remaining notes are on the crystal's structure and ground state.", "In its magnetic order, a distortion strains the crystal by up to 1.4%, which is averaged out in the structure that is given."]}, "run_times": {"this_property": ["Our DFT code, r²SCAN single point with Bader charges (16 atoms, 1,024 k-points, spin-polarised): 75 s on 16 vCPUs (AMD EPYC)."]}}